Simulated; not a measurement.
{"formula": "AuZrF6", "space_group": "P-1", "property": "electric field gradients and quadrupole couplings", "method": {"name": "r²SCAN+rVV10", "program": "dft", "known_error": "These runs use the DFT code's usual PAW data, as the ground state did."}, "notes": ["The gradients are for atoms at rest. Vzz is the tensor's principal value of largest size. A coupling is the size of eQVzz/h, for the isotope's tabulated quadrupole moment Q (Stone, IAEA, INDC(NDS)-0833, 2021). A site's number counts its element's sites in the structure's order.", "Spin–orbit coupling is left out, which can move the gradients at and beside Au. In our tests it moved some heavy elements' by next to nothing, and Bi's in Bi₂Se₃ by over half.", "The gradients are those of the magnetic state, whose order, uneven filling of the orbitals or slight distortion can give a site a gradient or an asymmetry that the structure's symmetry forbids. Where it makes a site's atoms differ, the largest is given. An NQR line leaves out the hyperfine field of that order, which would split it.", "The remaining notes are on the crystal's structure and ground state.", "Without a U, the gap in r²SCAN+rVV10 of a compound with moments on an open d shell can be several times too narrow.", "With spin–orbit coupling a gap in r²SCAN+rVV10 is usually too narrow, so it needn't be nearer the real one than the gap without.", "r²SCAN+rVV10 can choose the wrong magnetic order, or give one to a crystal that really has none."], "caution": "The crystal's structure or ground state is in some doubt; see the notes after the results.", "values": {"sites": {"Au": {"Vzz_1e21_V_per_m2": -26.2, "asymmetry": 0.07, "Vzz_axis": "at 86° to its shortest bond (to F)", "isotope": "197Au", "quadrupole_coupling_size_MHz": 346, "highest_NQR_line_MHz": 173}, "Zr": {"Vzz_1e21_V_per_m2": -13.1, "asymmetry": 0.07, "isotope": "91Zr", "quadrupole_coupling_size_MHz": 55.7, "highest_NQR_line_MHz": 16.7}, "F1": {"Vzz_1e21_V_per_m2": 12.4, "asymmetry": 0.13}, "F2": {"Vzz_1e21_V_per_m2": 11.3, "asymmetry": 0.16}, "F3": {"Vzz_1e21_V_per_m2": 1.94, "asymmetry": 0.45}}}, "structure": {"cell": {"a": 4.904, "b": 5.193, "c": 5.762, "alpha": 86.44, "beta": 69.09, "gamma": 60.68}, "sites": [["Au", "1a", 0, 0, 0], ["Zr", "1g", 0, 0.5, 0.5], ["F", "2i", 0.1185, 0.1524, 0.2634], ["F", "2i", 0.2139, 0.2046, 0.7209], ["F", "2i", 0.4286, 0.4757, 0.2849]], "relaxed_in": "r²SCAN+rVV10", "starting_structure": "a calculated one from the Alexandria database"}, "ground_state": {"method": "r²SCAN+rVV10", "program": "dft", "energy_above_hull_meV_per_atom": 143, "magnetic_order": "antiferromagnetic"}, "notes_on_the_results": {"notes": ["By Löwdin's projections in the DFT code, Au's d orbitals hold 9.21 electrons, and dxy + dx²−y² − (dxz + dyz)/2 − dz² is −0.63, with z along the axis of Vzz. These counts move charge from anions to cations, so they compare only between sites with like neighbours, and to about 0.03 electron. A positive imbalance makes Vzz more positive, but uneven p orbitals, which aren't counted, often outweigh it.", "The gradient at Au is less sure than the known error says. Those of linear gold(I) were 11 to 38% too small, and those of square-planar gold(III) up to 1.9 mm/s off, most of all where the measured one is near zero.", "The remaining notes are on the crystal's structure and ground state.", "Learned potentials relaxed some other structures of this formula and put them higher, and DFT didn't calculate them, so one may still be lower."]}, "run_times": {"this_property": ["r²SCAN+rVV10 single point with electric field gradients (16 atoms, 160 k-points, spin-polarised): 53 s on 16 vCPUs (Intel Xeon).", "r²SCAN+rVV10 single point (16 atoms, 160 k-points, spin-polarised): 38 s on 16 vCPUs (AMD EPYC).", "Together these used 24 vCPU-minutes."]}}